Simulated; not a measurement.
{"material": "amorphous As₂₉In₁₇Se₅₄", "family": "selector and phase-change alloys", "design": {"base": "Se", "second": "As", "second_percent": 29, "third": "In", "third_percent": 17, "fourth": null, "fourth_percent": 0}, "nominal_atomic_percent": {"As": 29.0, "In": 17.0, "Se": 54.0}, "method": "One cell of this glass, which learned potentials quenched from the melt and DFT then relaxed. One cell's values scatter about the glass's. The melts were cooled under a load, which was chosen to bring six trial glasses near their measured densities. So fast a quench leaves more disorder than a real glass has, and the composition may really crystallise or unmix. VASP then calculated the cells in r²SCAN+rVV10 at one k-point, without spin. A cell counts as relaxed if no force is over 0.15 eV/Å. A learned potential proposes how the ions follow a strain or a field, and directions in which it slides are pinned. That can leave one cell's modulus a fifth too high. The moduli are Voigt's averages, an upper bound. Neighbours are counted within 0.4 Å of the sum of their covalent radii but not across four-membered rings, and their means are over the atoms. The mean bond length averages each kind of bond's median. The formation energy is from the elements' crystals and molecules, whose runs had their own cutoff and k-meshes, with no correction. The electrons' responses are plain r²SCAN's. The spectrum is of independent electrons on a finer mesh, with the empty bands raised by HSE06's shift. Tauc's line is fitted where α is 100,000 to 400,000 per cm. The index is at 1550 nm, from that spectrum alone. The index leaves out the defects' absorption, below the Tauc gap or under 0.25 eV in r²SCAN. A nearly gapless cell's index can be a fifth from the others'.", "check_against_measurements": {"summary": "Against measurements on chalcogenide films and glasses, this method's mean error, and its root-mean-square error in a change, were: density 3% low and 4% (32 cases, and 1 with no value); Young's modulus 14% low and 20% (32 cases); index 7% high and 11% (18 cases); dielectric constant κ 4% high and 24% (8 cases, and 2 with no value); Tauc gap 22% low and 29% (27 cases). Over amorphous materials of all sorts, they were 1% high and 2% for 50 bond lengths, and 1% high and 13% for 53 coordination numbers. Between like materials the Tauc gap did no better than predicting no change. There were too few cases to judge dielectric constant κ. No formation energy or thermal conductivity was compared.", "properties": {"density": {"bar": "met", "least_change_taken_as_resolved": "10%"}, "Young's modulus": {"bar": "missed, with an error in a change of 20%, against a bar of 13% and 44% for predicting no change", "least_change_taken_as_resolved": "22%"}, "refractive index": {"bar": "missed, with an error in a change of 11%, against a bar of 3.5% and 22% for predicting no change", "least_change_taken_as_resolved": "13%"}, "mean bond length": {"bar": "missed, with an error in a change of 2.7% among films, against a bar of 2% and 22% for predicting no change", "least_change_taken_as_resolved": "4%"}, "mean coordination number": {"bar": "missed, with an error in a change of 13% (15% among films), against a bar of 10% and 69% for predicting no change", "least_change_taken_as_resolved": "17%"}}, "failed": {"Tauc gap, between like materials": "an error in a change of 29%, against a bar of 9% and 24% for predicting no change"}}, "atoms_in_the_cell": {"As": 29, "In": 17, "Se": 54}, "density_g_per_cm3": 4.933, "youngs_modulus_gpa": 26.26, "mean_coordination": 3.04, "mean_bond_length_angstrom": 2.57, "formation_energy_ev_per_atom": -0.258, "static_dielectric_constant": 15.385, "refractive_index": 2.918, "tauc_gap_ev": 1.481, "bulk_modulus_gpa": 21.161, "shear_modulus_gpa": 10.153, "electronic_dielectric_constant": 8.216, "hse06_gap_between_levels_at_gamma_ev": 0.952, "failures": [], "structure_from_the_learned_potential": {"cubic_cell_side_angstrom": 14.111, "positions_angstrom": {"As": [[2.946, 5.442, 5.004], [9.979, 7.159, 12.748], [12.876, 6.169, 7.676], [3.083, 3.699, 11.197], [9.013, 8.332, 10.762], [0.142, 8.706, 0.286], [11.117, 6.703, 2.05], [2.597, 0.768, 9.327], [0.36, 2.839, 8.639], [12.236, 7.184, 9.86], [0.723, 5.224, 8.842], [8.993, 11.999, 1.773], [1.755, 1.187, 0.623], [12.074, 12.838, 11.469], [1.952, 13.502, 2.367], [5.31, 11.814, 3.497], [6.012, 2.494, 4.179], [13.255, 8.903, 6.16], [3.569, 4.121, 13.613], [12.048, 2.481, 8.56], [0.951, 2.48, 6.239], [12.719, 8.254, 3.611], [12.021, 1.16, 6.385], [10.166, 8.046, 6.008], [8.972, 0.208, 9.9], [8.783, 8.882, 14.061], [3.739, 10.23, 2.393], [1.607, 12.763, 10.383], [13.898, 5.752, 11.126]], "In": [[4.815, 6.964, 1.752], [7.071, 4.203, 0.703], [4.774, 11.832, 9.414], [3.918, 14.084, 5.895], [10.733, 11.693, 5.357], [1.181, 5.315, 1.977], [9.226, 0.806, 13.685], [5.764, 9.295, 6.054], [12.308, 13.918, 1.531], [3.51, 9.943, 12.743], [2.049, 8.766, 8.816], [8.462, 1.758, 6.597], [12.213, 10.975, 8.538], [8.28, 5.296, 4.206], [12.801, 3.035, 13.96], [5.677, 8.003, 9.546], [6.473, 2.451, 11.743]], "Se": [[7.644, 9.811, 12.147], [12.517, 3.834, 11.492], [6.64, 10.303, 8.596], [10.846, 0.87, 11.397], [10.49, 13.651, 7.285], [7.477, 6.488, 2.015], [13.463, 13.335, 9.434], [1.408, 8.435, 6.295], [4.842, 0.181, 8.493], [8.644, 3.447, 12.867], [3.909, 11.484, 5.438], [10.484, 9.274, 3.843], [3.778, 4.647, 2.837], [10.884, 2.03, 1.292], [13.671, 9.144, 9.967], [10.016, 13.334, 3.51], [3.417, 7.978, 10.969], [4.362, 12.217, 11.894], [6.774, 3.979, 5.961], [11.09, 4.619, 8.055], [12.788, 5.717, 0.725], [5.169, 3.901, 10.085], [13.312, 11.346, 6.078], [6.672, 0.391, 5.208], [13.958, 0.404, 13.515], [10.91, 5.313, 3.965], [1.157, 10.687, 13.551], [8.47, 2.41, 9.1], [7.296, 14.084, 11.616], [10.465, 2.342, 5.072], [7.926, 7.31, 6.086], [2.096, 7.246, 0.494], [13.932, 9.887, 2.411], [0.438, 2.773, 1.867], [7.162, 10.497, 4.21], [4.356, 7.505, 7.386], [3.094, 1.348, 11.627], [13.929, 13.628, 3.488], [5.238, 9.518, 0.608], [3.33, 0.996, 3.489], [0.597, 5.548, 4.491], [1.364, 0.16, 6.667], [7.447, 13.649, 1.068], [9.834, 10.065, 7.312], [2.303, 11.41, 8.472], [5.194, 5.851, 13.411], [7.975, 2.798, 2.821], [5.15, 2.369, 0.018], [3.169, 3.41, 6.424], [4.01, 8.344, 3.848], [7.529, 6.494, 10.39], [10.484, 11.423, 10.465], [10.749, 12.371, 0.097], [11.106, 9.138, 13.488]]}}, "structure_relaxed_by_dft": {"cubic_cell_side_angstrom": 14.134, "positions_angstrom": {"As": [[3.069, 5.38, 5.075], [9.847, 7.047, 12.678], [12.788, 6.206, 7.635], [3.039, 3.791, 11.249], [9.003, 8.223, 10.623], [0.191, 8.78, 0.328], [11.274, 6.703, 2.209], [2.539, 0.759, 9.377], [0.315, 2.904, 8.602], [12.263, 7.232, 9.867], [0.659, 5.293, 8.762], [9.22, 11.945, 1.728], [1.83, 1.141, 0.633], [12.083, 12.805, 11.619], [1.924, 13.507, 2.444], [5.374, 11.865, 3.523], [6.033, 2.487, 4.16], [13.237, 8.951, 6.146], [3.604, 4.177, 13.684], [12.014, 2.512, 8.603], [0.938, 2.477, 6.203], [12.677, 8.421, 3.653], [11.989, 1.143, 6.447], [10.101, 8.136, 6.083], [8.904, 0.159, 9.964], [8.624, 8.79, 13.951], [3.813, 10.268, 2.405], [1.667, 12.743, 10.473], [13.951, 5.787, 11.084]], "In": [[4.977, 6.981, 1.767], [7.106, 4.19, 0.696], [4.768, 11.882, 9.299], [3.834, 0.024, 5.915], [10.697, 11.796, 5.37], [1.283, 5.356, 2.05], [9.267, 1.025, 13.723], [5.707, 9.274, 6.05], [12.403, 13.943, 1.536], [3.539, 9.936, 12.761], [2.09, 8.74, 8.726], [8.452, 1.708, 6.638], [12.209, 11.086, 8.583], [8.4, 5.248, 4.243], [12.941, 3.027, 13.926], [5.64, 7.99, 9.625], [6.36, 2.388, 11.691]], "Se": [[7.606, 9.75, 11.953], [12.486, 3.939, 11.527], [6.604, 10.264, 8.56], [10.812, 0.812, 11.51], [10.391, 13.689, 7.34], [7.632, 6.462, 2.017], [13.425, 13.36, 9.545], [1.376, 8.594, 6.163], [4.786, 0.256, 8.482], [8.59, 3.452, 12.78], [3.896, 11.541, 5.418], [10.398, 9.334, 3.897], [3.876, 4.676, 2.83], [11.002, 2.072, 1.283], [13.73, 9.17, 9.906], [10.026, 13.419, 3.462], [3.359, 7.969, 11.013], [4.223, 12.266, 11.8], [6.798, 3.99, 5.946], [11.028, 4.633, 8.094], [12.924, 5.754, 0.834], [5.09, 3.98, 10.096], [13.28, 11.411, 6.053], [6.617, 0.385, 5.244], [14.043, 0.431, 13.507], [11.047, 5.287, 4.093], [1.208, 10.754, 13.595], [8.469, 2.378, 9.162], [7.096, 14.026, 11.476], [10.449, 2.314, 5.089], [7.896, 7.317, 6.095], [2.144, 7.33, 0.549], [13.99, 9.97, 2.459], [0.54, 2.802, 1.815], [7.2, 10.604, 4.349], [4.268, 7.462, 7.458], [3.114, 1.415, 11.668], [13.967, 13.797, 3.566], [5.303, 9.593, 0.581], [3.308, 1.026, 3.496], [0.722, 5.45, 4.601], [1.281, 0.148, 6.72], [7.684, 13.45, 0.701], [9.822, 10.176, 7.36], [2.243, 11.436, 8.477], [5.259, 5.897, 13.432], [8.028, 2.749, 2.805], [5.161, 2.388, 0.028], [3.194, 3.333, 6.481], [4.078, 8.355, 3.831], [7.501, 6.376, 10.309], [10.531, 11.365, 10.605], [11.145, 12.07, 0.252], [10.993, 8.945, 13.571]]}}, "run_times": ["melt and quench on a learned NEP in LAMMPS, and an anneal on PET-MAD-S 1.6, 6 runs (100 atoms): 1,043 to 1,304 s each on 4 vCPUs (AMD EPYC).", "r²SCAN+rVV10 relaxation in VASP, 6 runs (100 atoms): 323 to 2,060 s each on 16 vCPUs (AMD EPYC, Intel Xeon).", "r²SCAN response to a field in VASP, 3 runs (100 atoms): 1,133 to 4,240 s each on 16 vCPUs (AMD EPYC, Intel Xeon).", "r²SCAN+rVV10 force constants in VASP, 3 runs (100 atoms): 415 to 571 s each on 16 vCPUs (AMD EPYC, Intel Xeon).", "r²SCAN+rVV10 elastic constants in VASP, 6 runs (100 atoms): 653 to 1,038 s each on 16 vCPUs (AMD EPYC, Intel Xeon).", "HSE06 levels in VASP, 4 runs (100 atoms): 228 to 332 s each on 16 vCPUs (AMD EPYC, Intel Xeon).", "r²SCAN optical spectrum in VASP, 4 runs (100 atoms): 419 to 739 s each on 16 vCPUs (AMD EPYC, Intel Xeon).", "r²SCAN response to a field in VASP, with no result: 83 s on 16 vCPUs (Intel Xeon)."]}